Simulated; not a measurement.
{"formula": "NiCr5S8", "space_group": "P-1", "property": "Bader charges", "method": {"name": "r²SCAN, with Bader's analysis of the density", "program": "our DFT code", "known_error": "In our tests on over 100 crystals, our DFT code's and VASP's mean charges of an element differed by 0.01 e in the median, and by about 0.3 e at most, in perchlorates, where our DFT code's match a calculation with all the electrons."}, "notes": ["Sites are numbered by element in the order of the structure's list, and are given only where an element's atoms differ by 0.05 e or more.", "A Bader charge is not an oxidation state: in a salt it's usually smaller, and in an alloy it also counts how the atoms share the space.", "Our own script averages the atoms' charges, and gives any maximum of the density on a bond between two like atoms of a non-metal or metalloid to those atoms.", "Electrons between the atoms, as in an electride, count as an atom's unless the density has a maximum there.", "The remaining notes are on the crystal's structure and ground state.", "Without a U, r²SCAN can turn an insulating sulfide or selenide with moments into a metal, as r²SCAN did GaV₄S₈ in our tests, though most such metals had no gap in HSE06 either.", "r²SCAN can give a metal moments that are too large, or that the real one lacks, and can choose the wrong order.", "r²SCAN's large moments on Cr made several metals' volumes over 5% too large in our tests."], "caution": "The crystal's structure or ground state is in some doubt; see the notes after the results.", "structure": {"cell": {"a": 6.543, "b": 6.64, "c": 6.909, "alpha": 104.99, "beta": 105.44, "gamma": 116.29}, "sites": [["Ni", "1a", 0, 0, 0], ["Cr", "1b", 0, 0, 0.5], ["Cr", "2i", 0.2461, 0.7236, 0.9949], ["Cr", "2i", 0.2527, 0.7203, 0.4908], ["S", "2i", 0.1976, 0.4466, 0.16], ["S", "2i", 0.1963, 0.4496, 0.6632], ["S", "2i", 0.2901, 0.022, 0.8264], ["S", "2i", 0.2871, 0.0242, 0.3289]], "relaxed_in": "r²SCAN", "starting_structure": "a calculated one from the Materials Project"}, "values": {"mean_charges_e": {"Ni": 0.79, "Cr": 1.37, "S": -0.96}, "charges_of_unlike_sites_e": {"S1": -0.89, "S2": -0.93, "S3": -1.0, "S4": -1.0}, "mean_basin_volumes_Å3": {"Ni": 10.6, "Cr": 9.7, "S": 21.8}}, "ground_state": {"method": "r²SCAN", "program": "our DFT code", "energy_above_hull_meV_per_atom": 13, "magnetic_order": "ferrimagnetic", "kind_of_order_is_decided_in_this_method": false}, "notes_on_the_results": {"notes": ["The remaining notes are on the crystal's structure and ground state.", "The magnetic order is undecided, since the lowest states are too close to rank with confidence."]}, "run_times": {"this_property": ["Our DFT code, r²SCAN single point with Bader charges (14 atoms, 448 k-points, spin-polarised): 2.0 min on 16 vCPUs (AMD EPYC)."]}}